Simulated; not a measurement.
{"formula": "FeF4", "space_group": "P2_1/c", "property": "phonon spectrum", "method": {"name": "harmonic phonons by finite displacements in r²SCAN+U+rVV10", "program": "The DFT code for the forces and phonopy 4.13 for the interpolation, with our own scripts for the force constants and sums", "known_error": "In our tests of r²SCAN on magnetic insulators, mostly with a U, the highest optical frequency at Γ, without any longitudinal shift, was typically 1% from the measured one and at worst 35% (17 crystals), and the entropy, which lacks the spins' part, up to 22% too low (4)."}, "notes": ["The force constants are from frozen waves at 8 distinct wavevectors, on a superlattice that is at least 9 Å across.", "The LO–TO splitting is from Born charges and ε∞ found by perturbation theory with PBEsol+U, on the crystal as relaxed in PBEsol+U, with a U of 3.5 eV on Fe, so the longitudinal modes and the highest frequency are less sure than the rest.", "The optical frequencies at Γ are without the shift of the longitudinal modes.", "The sums over the modes are given whether or not the crystal survives to each temperature, and leave out anharmonicity, thermal expansion and the spins' part.", "An instability between the calculated wavevectors could be missed, as could a weak one to a uniform strain.", "The Debye temperature is that of a Debye spectrum with the same mean frequency, and can lie far from the usual one, which rests on the sound waves.", "The dispersion's lines are in the reciprocal axes of the conventional cell, and run from Γ up to the wave that doubles the primitive cell. A point with * is interpolated, which is least sure for the lowest branches, and can make a real mode imaginary. At ζ = 0 the longitudinal modes have their shift for that direction. On a superlattice under 10 Å across, a low mode with * can be off by half or more, as one was in our test of HfVGe. Here the interpolation may well make the lowest modes too soft.", "Wavevectors q are in the reciprocal axes of the conventional cell.", "The remaining notes are on the crystal's structure and ground state.", "In our tests on five chlorides and bromides, the gap in r²SCAN with a U was up to 1.5 eV too narrow. We have tested no fluoride, whose gap may be several eV too narrow.", "r²SCAN+U+rVV10 can choose the wrong magnetic order, or give one to a crystal that really has none."], "caution": "Some of these results are doubtful; see the notes after them.", "structure": {"cell": {"a": 5.21, "b": 4.844, "c": 5.301, "beta": 117.88}, "sites": [["Fe", "2a", 0, 0, 0], ["F", "4e", 0.125, 0.1912, 0.3479], ["F", "4e", 0.3374, 0.644, 0.6275]], "relaxed_in": "r²SCAN+U+rVV10 (U = 2.5 eV on Fe)", "starting_structure": "a calculated one from the Open Quantum Materials Database"}, "values": {"has_imaginary_modes": false, "highest_frequency_cm-1": 827, "optical_frequencies_at_gamma_cm-1": [67, 99, 132, 142, 165, 181, 182, 187, 197, 217, 225, 244, 244, 280, 301, 302, 337, 345, 405, 416, 486, 501, 555, 630, 637, 776, 781], "highest_longitudinal_frequency_at_gamma_cm-1": 820, "frequencies_at_zone_boundary_cm-1": {"q = (1/2, 0, 0)": [40, 47, 75, 76, 100, 139, 140, 161, 183, 186, 190, 199, 209, 222, 247, 249, 276, 296, 298, 339, 340, 407, 417, 486, 501, 562, 629, 636, 767, 827], "q = (0, 1/2, 0)": [60, 60, 100, 100, 137, 137, 148, 148, 179, 179, 200, 200, 229, 229, 276, 276, 307, 307, 338, 338, 377, 377, 397, 397, 578, 578, 639, 639, 784, 784], "q = (1/2, 0, 1/2)": [65, 65, 91, 91, 131, 131, 150, 150, 191, 191, 198, 198, 234, 234, 280, 280, 312, 312, 337, 337, 361, 361, 403, 403, 569, 569, 637, 637, 796, 796], "q = (1/2, 1/2, 0)": [70, 70, 106, 106, 145, 145, 156, 156, 182, 182, 197, 197, 227, 227, 271, 271, 301, 301, 338, 338, 371, 371, 399, 399, 560, 560, 638, 638, 795, 795], "q = (0, 0, 1/2)": [72, 72, 92, 92, 124, 124, 150, 150, 192, 192, 206, 206, 234, 234, 280, 280, 307, 307, 340, 340, 361, 361, 402, 402, 581, 581, 638, 638, 784, 784], "q = (0, 1/2, 1/2)": [76, 76, 106, 106, 122, 122, 173, 173, 178, 178, 207, 207, 225, 225, 244, 244, 307, 307, 336, 336, 420, 420, 495, 495, 499, 499, 631, 631, 783, 783], "q = (1/2, 1/2, 1/2)": [82, 82, 105, 105, 119, 119, 172, 172, 174, 174, 208, 208, 220, 220, 245, 245, 309, 309, 339, 339, 418, 418, 490, 490, 496, 496, 630, 630, 792, 792]}, "dispersion_cm-1": {"(ζ, 0, 0)": {"ζ = 0": [0, 0, 0, 67, 99, 132, 142, 165, 181, 182, 187, 197, 219, 225, 244, 244, 280, 301, 302, 337, 345, 405, 421, 488, 501, 555, 630, 637, 776, 820], "ζ = 1/4*": [24, 32, 53, 72, 99, 134, 143, 163, 182, 186, 187, 196, 214, 223, 246, 247, 279, 298, 300, 338, 342, 406, 419, 487, 501, 558, 630, 637, 772, 823], "ζ = 1/2": [40, 47, 75, 76, 100, 139, 140, 161, 183, 186, 190, 199, 209, 222, 247, 249, 276, 296, 298, 339, 340, 407, 417, 486, 501, 562, 629, 636, 767, 827]}, "(0, ζ, 0)": {"ζ = 0": [0, 0, 0, 67, 99, 139, 142, 165, 181, 182, 187, 197, 217, 225, 244, 280, 291, 301, 311, 337, 345, 416, 428, 486, 555, 601, 630, 637, 781, 789], "ζ = 1/4*": [32, 60, 65, 79, 131, 142, 146, 160, 173, 181, 196, 212, 213, 221, 251, 273, 305, 306, 318, 340, 348, 404, 408, 456, 563, 592, 635, 638, 782, 788], "ζ = 1/2": [60, 60, 100, 100, 137, 137, 148, 148, 179, 179, 200, 200, 229, 229, 276, 276, 307, 307, 338, 338, 377, 377, 397, 397, 578, 578, 639, 639, 784, 784]}, "(0, 0, ζ)": {"ζ = 0": [0, 0, 0, 67, 99, 132, 142, 168, 181, 182, 187, 197, 217, 225, 244, 280, 292, 301, 302, 337, 345, 405, 417, 501, 555, 620, 630, 637, 776, 787], "ζ = 1/4*": [37, 61, 67, 92, 105, 126, 145, 170, 176, 193, 195, 202, 217, 254, 264, 267, 299, 303, 304, 339, 348, 386, 404, 470, 563, 605, 634, 638, 779, 787], "ζ = 1/2": [72, 72, 92, 92, 124, 124, 150, 150, 192, 192, 206, 206, 234, 234, 280, 280, 307, 307, 340, 340, 361, 361, 402, 402, 581, 581, 638, 638, 784, 784]}}, "density_of_states": {"bin_width_cm-1": 50, "percent_of_modes": [2, 9, 12, 14, 12, 8, 12, 5, 5, 3, 3, 4, 7, 0, 0, 5, 1]}, "mean_frequency_cm-1": 316, "mean_frequency_by_element_cm-1": {"Fe": 328, "F": 313}, "debye_temperature_of_the_mean_frequency_K": 606, "widest_gap_cm-1": 127, "branch_groups": [{"branches": 28, "range_cm-1": [0, 640], "kinetic_energy_percent": {"F": 81, "Fe": 19}}, {"branches": 2, "range_cm-1": [767, 827], "kinetic_energy_percent": {"F": 60, "Fe": 40}}], "zero_point_energy_meV_per_atom": 58.8, "vibrational_free_energy_meV_per_atom": {"50 K": 58, "100 K": 56, "200 K": 45, "298 K": 25, "600 K": -73, "1000 K": -259}, "vibrational_entropy_J_per_K_mol_atoms": {"50 K": 1.9, "100 K": 6.4, "200 K": 15.5, "298 K": 22.9, "600 K": 38.3, "1000 K": 50.5}, "isochoric_heat_capacity_J_per_K_mol_atoms": {"50 K": 3.8, "100 K": 9.6, "200 K": 16.7, "298 K": 20.0, "600 K": 23.4, "1000 K": 24.4}, "isochoric_specific_heat_at_298_K_J_per_g_K": 0.759, "mean_on_site_force_constant_N_per_m": {"Fe": 526, "F": 153}, "rms_displacement_along_one_axis_at_298_K_Å": null, "rms_displacement_along_one_axis_at_0_K_Å": null, "rms_displacement_by_axis_at_298_K_Å": null}, "ground_state": {"method": "r²SCAN+U+rVV10", "program": "dft", "energy_above_hull_meV_per_atom": 27, "magnetic_order": "antiferromagnetic"}, "notes_on_the_results": {"notes": ["No mode is imaginary at the wavevectors that were calculated. Between them the interpolation dips to 14i cm⁻¹ in a few modes, which is probably its own error. Calculated directly at q = (1/6, 0, −1/6), where it gave 10i, the lowest mode is 25 cm⁻¹.", "The zone's boundary is listed only where a wave doubles the cell. The softest mode there has 56% of its kinetic energy on F and 44% on Fe, and moves the atoms mostly along c.", "The displacements are unsettled and may be far off, and the sums at 50 to 200 K are less sure than the rest, since they rest on the longest waves, which the interpolation makes too soft.", "The forces are those of its calculated antiferromagnetic order at 0 K."]}, "run_times": {"this_property": ["r²SCAN+U+rVV10 single point, 87 runs (spin-polarised): from 14 s (20 atoms, 126 k-points) to 2.4 min (120 atoms, 21 k-points) on 16 vCPUs (AMD EPYC), summing to 76 min.", "PBEsol+U single point, 4 runs (20 atoms, spin-polarised): from 9 s (18 k-points, light settings) to 15 s (48 k-points) on 4 vCPUs (AMD EPYC), summing to 45 s.", "PBEsol+U search for the lowest filling of the orbitals, 2 runs (20 atoms, spin-polarised, light settings): 6 s (8 k-points) and 7 s (12 k-points) on 4 vCPUs (AMD EPYC).", "PBEsol+U relaxation, 3 runs (20 atoms, spin-polarised): from 10 s (40 k-points, 2 steps) to 25 s (48 k-points, 15 steps) on 16 vCPUs (AMD EPYC), summing to 50 s.", "PBEsol+U single point with band energies, 3 runs (20 atoms, 128 k-points, spin-polarised): from 16 s (bands at 36 k-points) to 21 s (bands at 93 k-points) on 16 vCPUs (AMD EPYC), summing to 53 s.", "PBEsol+U DFPT permittivity and Born charges with their ground state (20 atoms, 60 k-points, further k-points of its own for the field's response, spin-polarised): 39 s on 16 vCPUs (AMD EPYC).", "phonopy, phonon spectrum and thermal properties from given force constants (10 atoms): 3 s on 4 vCPUs (AMD EPYC).", "phonopy, phonon density of states from given force constants (10 atoms): 2 s on 4 vCPUs (AMD EPYC).", "phonopy, phonon dispersion from given force constants (10 atoms): 2 s on 4 vCPUs (AMD EPYC).", "Together these used 21 vCPU-hours."]}}